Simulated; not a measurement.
{"formula": "Cs3Ag2I7", "space_group": "I4/mmm", "property": "optical response and colour of a metal", "method": {"name": "r²SCAN+rVV10", "program": "dft", "known_error": "In our tests on 21 metals, its reflectance near 633 nm missed the measured one by 4 percentage points in the median, but by 19 to 28 in copper, TiN and AuAl₂, and in an earlier test by 38 in VN."}, "notes": ["The spectrum is that of independent particles, without local fields or spin–orbit coupling. The free electrons' damping isn't calculated, but taken as 0.1 eV. The transitions between bands are smeared by 0.1 eV, and their lifetimes, which would smooth peaks and dips, are left out.", "A reflectance is a flat surface's at normal incidence, and the colour is that of its mirror reflection in daylight. They and ε are means over polarisations. The film is free-standing and has that mean ε, and the sunlight is AM1.5G. The sphere is far smaller than the wavelength, and a value for a range is a mean over photon energy. The dip is the lowest clear local minimum from 390 to 750 nm, and its place is only rough.", "The lowest plasmon is taken as the first energy at which ε₁ rises through zero with an ε₂ under 2, or under 5 if that zero is sharp. The strongest peak of energy loss can lie far higher. Over 8 eV ε₁ often grazes zero, so the plasmon can be many eV wide, and another zero could have counted. Its energy hasn't been tested against measurement."], "caution": "The crystal's structure or ground state is in some doubt; see the notes after the results.", "values": {"unscreened_plasma_energy_of_free_electrons_eV": 2.15, "least_unscreened_plasma_energy_over_polarisations_eV": 0.31, "polarisation_of_plasmon_and_onset": "across c", "lowest_plasmon_eV": 11.19, "interband_onset_eV": null, "reflectance_percent": {"450 nm": 7, "550 nm": 3, "633 nm": 10, "650 nm": 11}, "permittivity_at_633_nm": {"ε1": 0.79, "ε2": 1.5}, "dip_in_reflectance": {"wavelength_nm": 530, "reflectance_percent": 2}, "interband_ε2": {"0.5 eV": 4.6, "0.75 eV": 5.6, "1 eV": 9.1, "1.25 eV": 4.6, "1.5 eV": 3.0, "2 eV": 1.3, "3 eV": 0.67, "5 eV": 1.5}, "colour_CIELAB": {"L*": 25, "a*": 24, "b*": -10, "C*": 26}, "sunlight_absorbed_by_an_opaque_piece_percent": 75, "daylight_through_a_10_nm_film_percent": 92, "width_of_hyperbolic_range_eV": 0.5, "absorption_of_a_small_sphere_in_water_um2_per_um3": {"400 to 700 nm": 6.4, "700 to 1350 nm": 23}, "mean_interband_ε2_from_800_to_2500_nm": 5.6}, "structure": {"cell": {"a": 5.772, "c": 29.963}, "sites": [["Cs", "2a", 0, 0, 0], ["Cs", "4e", 0, 0, 0.1794], ["Ag", "4e", 0, 0, 0.4028], ["I", "2b", 0, 0, 0.5], ["I", "4e", 0, 0, 0.3062], ["I", "8g", 0, 0.5, 0.0913]], "relaxed_in": "r²SCAN+rVV10", "starting_structure": "a calculated one from the Alexandria database"}, "ground_state": {"method": "r²SCAN+rVV10", "program": "dft", "energy_above_hull_meV_per_atom": 8, "magnetic_order": "none"}, "notes_on_the_results": {"notes": ["The free electrons' plasma energy is 2.15 eV (2.6 across c and 0.3 along c). The plasmon is given for light polarised across c, where the crystal conducts best. That polarisation's ε₁ first rises through zero at 1.38 eV, but with an ε₂ of 2.3 that is too damped to count as a plasmon. With such a loss a zero counts only if its width is under a fifth of its energy, and this one's width is 0.66 eV. The lowest zero that is sharp, or has little loss, is the plasmon at 11.19 eV. By axis, the lowest plasmons are: none under 8 eV (a zero at 1.38 eV is too damped) across c and 1.72 eV along c.", "Up to 8 eV, the mean ε₂ of the transitions between bands has local peaks of 10 at 1.0 eV, 0.72 at 3.2 eV and 5.9 at 7.0 eV. For light polarised across c, the ε₂ of the transitions between bands is already over 1 at 0.3 eV, the lowest energy that is looked at, so no onset is given. But it falls under 1 higher up. Counting only energies below 5 eV, it stays there longest from 2.00 eV, and that stretch ends at 4.19 eV. A clear window, in which it stays under 1 just above the plasmon, is looked for only where the plasmon lies under 5 eV.", "At 633 nm, depending on the polarisation, it reflects 8% across c and 14% along c, a contrast of 6 points.", "Between 0.5 and 5 eV, a small sphere of it in water absorbs with its most prominent peak at 1.59 eV, where its cross-section for each volume is 34 μm² per μm³ and ε is −2.3 + 2.2i for the polarisation that absorbs most. The sphere's plasmon needs ε₁ near −3.5 and a small ε₂.", "From 0.3 eV, the lowest energy that is looked at, to 0.80 eV the crystal is hyperbolic: ε₁ is negative for one polarisation and positive for another, and in both larger in size than ε₂. The loss matters least at 0.31 eV, where ε is −63 + 30i across c and 17 + 8.2i along c. Its upper end is set by the positive ε₁, and just beyond it ε is 15 + 16i along c.", "The remaining notes are on the crystal's structure and ground state.", "By the formula's charges, there are holes on its Ag or its anions, which r²SCAN+rVV10 may spread too far. So the real crystal may have moments or a gap, as most other salts with such holes do in our calculations."]}, "run_times": {"this_property": ["r²SCAN+rVV10 single point with independent-particle optics (12 atoms, 128 k-points, 64-point k-mesh for the optics, 223 bands, k·p interpolation between the k-points): 3.5 min on 4 vCPUs (Intel Xeon)."]}}